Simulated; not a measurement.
{"formula": "In2GaVO6", "space_group": "R3", "property": "lattice thermal conductivity", "of": {"temperature_K": 600}, "method": {"name": "the phonons' Boltzmann equation with three-phonon, four-phonon and isotope scattering but none by spins, and wave-like tunnelling between branches, on forces from r²SCAN+U", "program": "The DFT code, phono3py 4.13 and FourPhonon 1.3, with our own scripts for the force constants", "known_error": "In our test of r²SCAN near 300 K on 7 crystals with such strongly damped phonons, it was typically a factor of 1.4 from the measured value, and mostly too low. None of those was a metal or a magnet, or held hydrogen."}, "notes": ["In and Ga are ordered here on sites with like surroundings, over which a real sample may mix them at random. The conductivity is the ordered model's. Scattering by disorder is left out, so the disordered alloy's may be several times lower, above all where it mixes unlike masses.", "The conductivity is a mean over directions, for the perfect lattice as it is at 0 K, whether or not that survives to this temperature.", "The force constants were fitted to the forces in 70 randomly displaced supercells, with Born charges found by perturbation theory with PBEsol+U, on the crystal as relaxed in that, with a U of 2.4 eV on V.", "The strongest bonds set the cubic forces' share, which says little of a loosely held atom.", "The carriers' medians are weighted by the heat that each mode carries, and that of the free path needn't be the product of the other two. These medians follow whichever modes still carry the heat, so more scattering can raise them.", "Branches are counted from the lowest at each wavevector.", "The phonons' mesh has 1,089 wavevectors, and a listed mode's share of the heat is that of all its equivalent wavevectors together. The modes nearest Γ also stand for the longer waves that the mesh misses, so their shares, and those of the lowest frequencies, depend on the mesh.", "Tunnelling between branches is in the conductivity, and is left out of the shares of the heat and of the medians.", "An element's sites are numbered in the order in which the structure lists them.", "The heat capacity and the diffusivity too are the vibrations' alone.", "Wavevectors q are in the reciprocal axes of the conventional cell.", "The remaining notes are on the crystal's structure and ground state.", "In our tests on oxides, the gap in r²SCAN with a U missed measured ones by 0.5 eV on average, and was about as often too wide as too narrow.", "r²SCAN+U can choose the wrong magnetic order, or give one to a crystal that really has none."], "caution": "Some of these results are doubtful; see the notes after them.", "structure": {"cell": {"a": 5.274, "c": 13.899}, "sites": [["In", "3a", 0, 0, 0], ["In", "3a", 0, 0, 0.4988], ["Ga", "3a", 0, 0, 0.2159], ["V", "3a", 0, 0, 0.7142], ["O", "9b", 0.0523, 0.7046, 0.2823], ["O", "9b", 0.0551, 0.3538, 0.7838]], "relaxed_in": "r²SCAN+U (U = 1 eV on V)", "starting_structure": "a calculated one from the Alexandria database"}, "values": {"conductivity_W_per_m_K": 3.5, "conductivity_by_axis_W_per_m_K": {"a": 3.4, "b": 3.4, "c": 3.7}, "isotopically_pure_conductivity_W_per_m_K": 3.5, "conductivity_in_100_nm_grains_W_per_m_K": 2.9, "frequency_below_which_heat_is_carried_in_100_nm_grains_cm-1": {"50%": 79, "90%": 209}, "percent_of_heat_by_the_lowest_three_branches_in_100_nm_grains": 79, "lattice_thermal_diffusivity_mm2_per_s": 1.0, "isochoric_heat_capacity_MJ_per_m3_K": 3.46, "heat_carriers": {"median_free_path_nm": 16, "median_speed_km_per_s": 3.2, "median_lifetime_ps": 4.6, "percent_of_heat_capacity_that_carries_half_the_heat": 0.64}, "frequency_below_which_heat_is_carried_cm-1": {"50%": 67, "90%": 162}, "percent_of_heat_by_frequency_cm-1": {"0 to 50": 36, "50 to 100": 39, "100 to 150": 13, "150 to 200": 3, "200 to 250": 3, "250 to 300": 1, "over 300": 5}, "percent_of_heat_by_branch": {"1": 22, "2": 34, "3": 28, "4": 2, "5": 1, "6": 3, "7 to 30": 9}, "modes_that_carry_the_most_heat": [{"branch": 3, "at": "q = (1/11, 0, 0)", "equivalent_wavevectors": 6, "frequency_cm-1": 46, "speed_km_per_s": 6.9, "lifetime_ps": 12, "percent_of_heat": 6.7}, {"branch": 3, "at": "q = (0, 0, 1/3)", "equivalent_wavevectors": 2, "frequency_cm-1": 50, "speed_km_per_s": 6.0, "lifetime_ps": 24, "percent_of_heat": 4.8}, {"branch": 2, "at": "q = (1/11, 0, 1/3)", "equivalent_wavevectors": 6, "frequency_cm-1": 37, "speed_km_per_s": 3.5, "lifetime_ps": 28, "percent_of_heat": 4.0}, {"branch": 1, "at": "q = (1/11, 0, 0)", "equivalent_wavevectors": 6, "frequency_cm-1": 20, "speed_km_per_s": 3.3, "lifetime_ps": 26, "percent_of_heat": 3.3}, {"branch": 2, "at": "q = (1/11, 0, 0)", "equivalent_wavevectors": 6, "frequency_cm-1": 23, "speed_km_per_s": 3.3, "lifetime_ps": 25, "percent_of_heat": 3.2}, {"branch": 1, "at": "q = (0, 1/11, 1/3)", "equivalent_wavevectors": 6, "frequency_cm-1": 35, "speed_km_per_s": 3.4, "lifetime_ps": 20, "percent_of_heat": 2.8}, {"branch": 3, "at": "q = (1/11, 0, 1/3)", "equivalent_wavevectors": 6, "frequency_cm-1": 67, "speed_km_per_s": 6.1, "lifetime_ps": 5.1, "percent_of_heat": 2.3}, {"branch": 2, "at": "q = (0, 1/11, 1/3)", "equivalent_wavevectors": 6, "frequency_cm-1": 37, "speed_km_per_s": 3.5, "lifetime_ps": 14, "percent_of_heat": 2.0}], "heat_capacity_weighted_anharmonic_linewidth_percent_of_frequency": 5.4, "cubic_forces_at_classical_thermal_displacements_percent_of_harmonic": 22, "four_phonon_percent_of_heat_carrying_phonons_scattering": 8, "tunnelling_percent_of_conductivity": 20}, "ground_state": {"method": "r²SCAN+U", "program": "dft", "energy_above_hull_meV_per_atom": 51, "magnetic_order": "antiferromagnetic"}, "notes_on_the_results": {"notes": ["The forces are those of the antiferromagnetic state that was calculated, at 0 K. Its spins or orbitals then have less symmetry than the crystal, so the fit averages the force constants over their domains, and misses the harmonic forces by 1.5%. Heat that the spins carry is left out, and so is their scattering of phonons. That scattering would lower the lattice's part, above all where the spins are disordered. In our test at 300 K, MnF₂, MnO and MnTe, and NiO and Fe₂O₃ with a U, came out at 0.7 to 1.4 times their measured conductivities, but Cr₂O₃ at 3.4 times.", "The conductivity would be 7% higher without four-phonon scattering, and unchanged in the relaxation-time approximation.", "Our own correction for the longest sound waves, which phono3py's mesh samples poorly, gives 11% of the conductivity.", "The grains' walls are taken to scatter every phonon. The conductivity in grains includes 0.70 W/(m K) of tunnelling, which was calculated again with the walls' scattering added to the modes' widths.", "Tunnelling isn't calculated again for the mean values without four-phonon scattering and with one isotope of each element, but is held at 0.70 W/(m K).", "By the fitted force constants, the lowest optical mode at Γ is 141 cm⁻¹, moving the atoms mostly along c, with 80% of its kinetic energy on In (48% on In2 and 32% on In1) and 14% on Ga; and the lowest mode of the waves that double the cell, at q = (0, 1/2, 1), is 98 cm⁻¹, with 71% of its kinetic energy on In (41% on In1 and 29% on In2), 13% on Ga and 12% on O. A mode can be low because its atoms are heavy, so these shares needn't show which atom is held most loosely.", "At 600 K its phonons are strongly damped. Heat then also shifts their frequencies, which is left out, and can change the value by a third or more.", "A separate calculation of its harmonic spectrum, by frozen waves, found no imaginary mode at its own wavevectors."]}, "run_times": {"this_property": ["Drawing of randomly displaced supercells: 3 s on 4 vCPUs (AMD EPYC).", "r²SCAN+U single point, 74 runs (spin-polarised): from 26 s (60 atoms, 2×2×2 k-mesh) to 4.2 min (100 atoms, 8 k-points) on 16 vCPUs, summing to 2.2 h.", "PBEsol+U single point, 4 runs (20 atoms, spin-polarised): from 12 s (24 k-points, light settings) to 43 s (48 k-points) on 4 vCPUs (Intel Xeon), summing to 95 s.", "PBEsol+U single point, 2 runs (20 atoms, spin-polarised): 64 s (192 k-points) and 1.7 min (196 k-points) on 16 vCPUs (Intel Xeon).", "PBEsol+U search for the lowest filling of the orbitals, 2 runs (20 atoms, 12 k-points, spin-polarised, light settings): 13 to 38 s each on 4 vCPUs (Intel Xeon).", "PBEsol+U relaxation (20 atoms, 96 k-points, spin-polarised, 6 steps): 34 s on 16 vCPUs (Intel Xeon).", "PBEsol+U single point with band energies, 2 runs (20 atoms, 196 k-points, spin-polarised): 80 s (bands at 29 k-points) and 2.5 min (bands at 285 k-points) on 16 vCPUs (Intel Xeon).", "PBEsol+U DFPT permittivity and Born charges with their ground state (20 atoms, 108 k-points, further k-points of its own for the field's response, spin-polarised): 4.8 min on 16 vCPUs (Intel Xeon).", "phono3py and FourPhonon, phonon Boltzmann transport with three-phonon scattering and randomly sampled four-phonon processes, after a fit of force constants to given forces (10 atoms, 1,089 three-phonon q-points): 4.1 min on 16 vCPUs (Intel Xeon).", "Together these used 40 vCPU-hours."]}}